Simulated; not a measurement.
{"material": "amorphous SiO₂/largely crystalline HfO₂ with an oxide layer of 75% Ce and 25% Nb", "family": "dipole layers between amorphous silica and largely crystalline hafnia", "design": {"dopant": "Nb", "codopant": "Ce", "share": 75}, "added_cations_1e14_per_cm2": {"Ce": 5.44, "Nb": 1.81}, "method": "Learned potentials made this structure. NEP89 quenched the two films, and PET-MAD relaxed them, and then, with every mass set to 25 u, melted the middle of the stack at 5000 K, held it at 3200 K for 4.5 ps, cooled it to 1400 K in 9 ps and then to 100 K, and relaxed it. r²SCAN at 500 eV (PAW, Γ point, dipole correction) then relaxed it for up to 12 steps, towards 0.12 eV/Å. Atoms tagged 0 stayed where the potentials put them, and those tagged 2 moved as one body. The undoped stacks' and crystalline oxides' values were calculated beforehand in the DFT code, with the same PAW files. A threshold shift is the vacuum step of a blank, which is the same stack with a layer of HfO₂, less this stack's.", "check_against_measurements": "This method missed its check: for six elements, differences between mean shifts were 0.32 V off, where 0.25 was allowed and predicting no change gives 0.44. That supports a large change's direction, and not its size. The other quantities are unchecked. No measured shift was compared for Ce. No measured shift was compared for Nb.", "limits": "There is no silicon channel, gate metal or fixed charge, and the layer was put at the interface by hand. The potentials have no explicit long-range electrostatics. PET-MAD's energies favour large dipoles more than r²SCAN's do, so it probably exaggerates differences between layers. The slab's free faces can set its gap. The melt's height is fixed by an assumed volume for each oxide, which the added thickness mostly repeats.", "note": "This is one small glass. Its step scatters from glass to glass by 0.6 to 1.2 V, depending on the layer, so only the mean of many is a prediction. A state's shares are as the DFT code divides it among the atoms, and another division would give other shares.", "zero_of_the_shifts": "The blank only adds HfO₂ to HfO₂, which should shift nothing, yet its vacuum step lies 0.26 ± 0.05 V from that of the stack with no layer, for an unknown cause. So the zero of these shifts is unsure by about that much, and those from the blank were mostly more negative than the measured ones.", "threshold_shift_of_all_cells_V": {"mean": -0.548, "standard_error": 0.058, "cells": 121, "mean_from_the_stack_with_no_layer": -0.285}, "left_out_of_the_mean_because": "the gap was under 0.2 eV", "r2SCAN": {"vacuum_step_hafnia_less_silica_eV": 1.249, "slab_gap_eV": 0.14, "highest_filled_state_shares": {"Si": 0.0, "O": 0.94, "Hf": 0.05, "Ce": 0.01, "Nb": 0.0}, "lowest_empty_state_shares": {"Si": 0.0, "O": 0.04, "Hf": 0.0, "Ce": 0.96, "Nb": 0.0}, "threshold_shift_V": -1.645, "largest_force_left_eV_per_angstrom": 0.18, "dopants": {"Ce": {"effective_coordination_number": 4.61, "oxygen_bond_angstrom": 2.212, "share_of_its_oxygens_on_Si": 0.5, "share_of_its_oxygens_on_Hf": 0.42}, "Nb": {"effective_coordination_number": 6.0, "oxygen_bond_angstrom": 1.999, "share_of_its_oxygens_on_Si": 0.36, "share_of_its_oxygens_on_Hf": 0.27}}, "Si_O_Si_bridges": 37, "oxygens_on_one_Si": 22, "O_O_bonds": 0}, "structure_from_the_learned_potentials": {"cell_angstrom": [10.5, 10.5, 31.0], "elements": "Si O O Si Si Si Si O O Si Si O Si O O O O O O Si O O Si O O O O Si O Si O Si O O O O O O Si O O O Si O Si O Si Si O Si O Si Si O O Si O O O O O O O Si O Si O O O O O O O O O O Hf O O O O O O Hf Hf O Hf Hf Hf Hf O Hf O O Hf Hf Hf O O O O O O Hf Hf O O O O O O O Hf O O Hf O O O O O Hf O Hf O O O O O O O Hf O Hf O Hf Hf O O O Hf O Hf Hf Ce O O O Ce O O O O Nb Ce O Ce O O O O Ce Nb O O O Ce O O", "tags": "1110011111001010100011011001101010001010101110000111001010011011011101011112112112111111121112112111212211211121221112212111221212211211211122111111111111111111111111111", "positions_angstrom": [[4.448, 9.344, 17.412], [4.922, 5.811, 9.9], [7.451, 3.794, 16.264], [3.596, 3.694, 6.841], [5.059, 10.08, 8.66], [0.332, 2.167, 13.046], [2.358, 4.338, 16.871], [9.6, 8.873, 11.92], [0.315, 0.738, 12.298], [3.819, 9.799, 14.069], [6.963, 6.134, 8.428], [6.933, 4.547, 8.718], [0.103, 9.984, 11.308], [4.485, 0.013, 5.45], [3.293, 7.575, 11.107], [4.47, 0.942, 7.964], [4.339, 4.024, 14.025], [0.477, 1.61, 8.108], [4.698, 9.013, 7.513], [1.615, 8.083, 7.299], [4.984, 5.975, 12.424], [10.064, 5.85, 9.59], [4.222, 6.594, 6.793], [0.994, 3.269, 12.022], [8.405, 4.001, 10.661], [10.227, 4.294, 7.45], [6.672, 10.283, 8.827], [3.094, 9.183, 11.051], [3.208, 6.564, 14.34], [5.058, 1.201, 6.447], [9.313, 2.685, 13.467], [3.952, 9.093, 6.049], [9.89, 10.497, 9.913], [4.401, 7.62, 5.513], [2.312, 8.982, 6.09], [0.42, 6.954, 7.227], [2.593, 9.501, 15.105], [8.428, 6.353, 7.725], [4.572, 4.234, 9.841], [5.656, 6.439, 7.536], [1.522, 9.387, 10.835], [4.059, 3.789, 8.388], [4.442, 5.665, 13.915], [2.758, 1.717, 10.884], [7.333, 3.344, 9.661], [4.502, 2.638, 5.996], [7.608, 0.792, 7.928], [0.862, 3.185, 7.925], [8.03, 2.126, 8.8], [8.803, 5.628, 10.617], [1.519, 4.082, 18.256], [2.03, 3.147, 10.751], [9.959, 5.845, 7.966], [2.048, 3.235, 6.824], [9.205, 5.978, 12.103], [10.395, 0.1, 8.361], [7.54, 6.549, 9.983], [1.39, 3.783, 9.351], [3.802, 5.15, 6.192], [4.057, 9.795, 9.89], [1.027, 1.95, 14.506], [8.996, 0.065, 7.499], [3.436, 9.895, 12.48], [4.756, 6.878, 11.137], [0.916, 9.347, 8.1], [8.025, 1.687, 13.758], [5.682, 6.058, 14.916], [5.792, 3.173, 10.348], [6.688, 1.162, 6.612], [3.401, 4.079, 10.976], [2.917, 7.122, 7.708], [0.578, 7.872, 14.654], [4.148, 7.423, 22.443], [1.579, 3.756, 20.93], [9.73, 9.755, 20.271], [6.887, 0.347, 25.55], [6.777, 5.254, 20.809], [7.329, 7.974, 13.425], [8.816, 6.124, 23.91], [8.732, 5.007, 20.747], [6.568, 2.388, 13.786], [10.081, 4.083, 23.168], [8.27, 6.468, 15.482], [3.176, 3.582, 19.492], [7.977, 5.71, 17.336], [2.002, 9.754, 19.254], [3.875, 0.66, 19.732], [4.927, 6.405, 18.358], [0.35, 2.44, 22.237], [5.414, 5.924, 24.419], [9.203, 7.641, 21.683], [5.757, 2.135, 22.443], [8.032, 9.042, 15.665], [3.727, 9.515, 24.378], [4.878, 8.365, 20.957], [10.496, 6.123, 22.492], [7.753, 7.702, 23.204], [3.897, 10.101, 21.514], [3.583, 0.204, 17.302], [0.609, 6.087, 20.329], [6.799, 4.925, 25.393], [2.929, 2.918, 16.286], [0.519, 7.624, 23.674], [5.647, 9.966, 24.359], [1.652, 7.74, 19.568], [6.834, 8.642, 21.512], [7.56, 2.79, 23.46], [6.522, 6.052, 22.61], [6.577, 3.321, 20.961], [3.885, 2.241, 21.35], [2.138, 2.587, 23.294], [1.359, 8.248, 21.454], [2.891, 0.658, 23.122], [6.212, 7.994, 24.53], [9.413, 4.287, 17.862], [8.217, 8.414, 19.947], [6.217, 1.368, 16.898], [6.532, 0.379, 22.742], [4.772, 4.21, 23.396], [3.568, 7.237, 19.653], [3.66, 6.655, 24.922], [3.106, 4.217, 22.394], [3.755, 4.915, 17.588], [0.581, 0.647, 19.468], [8.695, 9.381, 23.821], [10.039, 0.915, 23.265], [6.469, 4.846, 18.625], [9.051, 2.511, 25.499], [8.694, 1.37, 17.804], [1.987, 5.75, 22.887], [4.607, 1.401, 23.946], [10.349, 4.388, 19.668], [2.27, 1.779, 19.25], [8.329, 1.039, 24.38], [7.6, 9.663, 18.465], [10.445, 9.408, 22.44], [8.453, 4.166, 24.595], [8.088, 0.453, 12.755], [1.236, 0.701, 21.424], [3.858, 7.863, 17.031], [2.61, 7.782, 23.677], [1.605, 9.714, 23.426], [2.294, 1.024, 15.93], [2.038, 7.34, 15.85], [7.297, 9.384, 11.634], [5.772, 9.434, 16.449], [0.716, 1.122, 17.157], [4.659, 2.48, 18.708], [9.703, 2.62, 16.381], [5.776, 8.11, 10.988], [5.774, 0.6, 11.594], [1.557, 5.293, 15.911], [10.0, 2.412, 20.269], [7.541, 10.479, 16.821], [9.407, 7.288, 13.774], [8.408, 1.165, 15.274], [4.556, 1.932, 12.298], [6.372, 7.044, 17.112], [1.185, 7.486, 17.623], [5.964, 0.95, 20.263], [4.846, 9.4, 18.991], [5.554, 3.17, 15.715], [6.479, 7.847, 15.218], [4.034, 0.918, 14.412], [8.715, 6.972, 18.685], [6.15, 7.022, 19.868], [6.819, 2.302, 19.06], [4.208, 4.839, 20.643], [5.062, 8.778, 14.168]]}, "structure_after_r2SCAN": {"cell_angstrom": [10.5, 10.5, 31.0], "elements": "Si O O Si Si Si Si O O Si Si O Si O O O O O O Si O O Si O O O O Si O Si O Si O O O O O O Si O O O Si O Si O Si Si O Si O Si Si O O Si O O O O O O O Si O Si O O O O O O O O O O Hf O O O O O O Hf Hf O Hf Hf Hf Hf O Hf O O Hf Hf Hf O O O O O O Hf Hf O O O O O O O Hf O O Hf O O O O O Hf O Hf O O O O O O O Hf O Hf O Hf Hf O O O Hf O Hf Hf Ce O O O Ce O O O O Nb Ce O Ce O O O O Ce Nb O O O Ce O O", "tags": "1110011111001010100011011001101010001010101110000111001010011011011101011112112112111111121112112111212211211121221112212111221212211211211122111111111111111111111111111", "positions_angstrom": [[4.762, 9.518, 17.353], [5.008, 5.866, 9.837], [7.89, 4.012, 16.167], [3.596, 3.694, 6.841], [5.059, 10.08, 8.66], [0.536, 2.279, 13.026], [2.743, 4.493, 16.757], [9.624, 9.035, 12.028], [0.447, 0.871, 12.251], [4.079, 9.902, 13.991], [6.963, 6.134, 8.428], [6.933, 4.547, 8.718], [0.14, 10.078, 11.325], [4.485, 0.013, 5.45], [3.39, 7.582, 11.059], [4.47, 0.942, 7.964], [4.542, 4.175, 13.944], [0.477, 1.61, 8.108], [4.698, 9.013, 7.513], [1.615, 8.083, 7.299], [5.255, 6.103, 12.344], [10.093, 5.866, 9.58], [4.222, 6.594, 6.793], [1.171, 3.414, 12.037], [8.442, 4.017, 10.656], [10.227, 4.294, 7.45], [6.672, 10.283, 8.827], [3.118, 9.188, 11.057], [3.586, 6.812, 14.277], [5.058, 1.201, 6.447], [9.555, 2.885, 13.448], [3.952, 9.093, 6.049], [9.942, 10.538, 9.92], [4.401, 7.62, 5.513], [2.312, 8.982, 6.09], [0.42, 6.954, 7.227], [2.964, 9.591, 15.149], [8.428, 6.353, 7.725], [4.641, 4.293, 9.795], [5.656, 6.439, 7.536], [1.534, 9.38, 10.882], [4.059, 3.789, 8.388], [4.744, 5.814, 13.85], [2.907, 1.848, 10.923], [7.371, 3.357, 9.661], [4.502, 2.638, 5.996], [7.608, 0.792, 7.928], [0.862, 3.185, 7.925], [8.03, 2.126, 8.8], [8.837, 5.649, 10.613], [1.944, 4.271, 18.167], [2.133, 3.248, 10.728], [9.959, 5.845, 7.966], [2.048, 3.235, 6.824], [9.311, 6.016, 12.074], [10.395, 0.1, 8.361], [7.562, 6.523, 9.984], [1.39, 3.783, 9.351], [3.802, 5.15, 6.192], [4.039, 9.845, 9.887], [1.283, 2.057, 14.458], [8.996, 0.065, 7.499], [3.47, 9.824, 12.498], [4.892, 6.969, 11.052], [0.916, 9.347, 8.1], [8.237, 1.91, 13.687], [5.991, 6.044, 14.89], [5.825, 3.214, 10.352], [6.688, 1.162, 6.612], [3.464, 4.229, 10.927], [2.917, 7.122, 7.708], [0.839, 7.98, 14.64], [4.638, 7.699, 22.366], [2.099, 4.05, 20.838], [10.098, 10.143, 20.257], [7.368, 0.668, 25.46], [7.122, 5.534, 20.738], [7.508, 7.832, 13.38], [9.298, 6.444, 23.82], [9.044, 5.219, 20.411], [6.802, 2.654, 13.796], [10.562, 4.404, 23.079], [8.558, 6.739, 15.5], [3.627, 3.804, 19.396], [8.404, 6.014, 17.387], [2.208, 9.895, 19.002], [4.526, 0.981, 19.603], [5.23, 6.576, 18.392], [0.812, 2.75, 22.15], [5.895, 6.244, 24.33], [9.652, 7.925, 21.576], [6.258, 2.507, 22.453], [8.245, 9.273, 15.389], [4.208, 9.835, 24.288], [5.323, 8.658, 20.882], [10.973, 6.452, 22.437], [8.234, 8.022, 23.114], [4.381, 10.434, 21.388], [3.965, 0.42, 17.238], [0.989, 6.318, 20.314], [7.28, 5.245, 25.304], [3.31, 3.059, 16.194], [1.0, 7.945, 23.584], [6.128, 10.286, 24.27], [2.025, 7.954, 19.492], [7.273, 8.944, 21.423], [8.041, 3.11, 23.371], [7.025, 6.348, 22.526], [7.018, 3.575, 20.892], [4.433, 2.608, 21.243], [2.62, 2.907, 23.205], [1.79, 8.532, 21.36], [3.372, 0.979, 23.033], [6.693, 8.315, 24.44], [9.834, 4.536, 17.731], [8.656, 8.767, 19.885], [6.553, 1.627, 16.733], [7.013, 0.7, 22.653], [5.254, 4.531, 23.307], [3.946, 7.53, 19.634], [4.141, 6.976, 24.832], [3.554, 4.513, 22.329], [4.157, 5.102, 17.408], [1.062, 0.915, 19.417], [9.176, 9.701, 23.732], [10.52, 1.236, 23.175], [6.891, 5.066, 18.5], [9.532, 2.831, 25.41], [9.015, 1.644, 17.632], [2.468, 6.07, 22.798], [5.088, 1.722, 23.857], [10.782, 4.653, 19.55], [2.81, 1.968, 19.186], [8.81, 1.36, 24.291], [8.054, 9.866, 18.254], [10.916, 9.725, 22.377], [8.934, 4.487, 24.505], [8.196, 0.764, 12.583], [1.728, 1.017, 21.344], [4.186, 8.031, 17.016], [3.091, 8.103, 23.588], [2.086, 10.034, 23.336], [2.647, 1.184, 15.893], [2.35, 7.474, 15.794], [7.141, 9.497, 11.998], [6.07, 9.608, 16.369], [1.079, 1.441, 17.12], [5.162, 2.782, 18.578], [10.049, 2.839, 16.258], [5.865, 8.231, 10.839], [5.732, 0.712, 11.761], [1.928, 5.384, 15.745], [10.468, 2.721, 20.196], [7.805, 10.717, 16.657], [9.684, 7.395, 13.667], [8.719, 1.312, 15.146], [4.648, 2.225, 12.365], [6.678, 7.213, 17.067], [1.57, 7.43, 17.581], [6.555, 1.164, 19.978], [5.238, 9.624, 18.906], [5.939, 3.574, 15.71], [6.821, 7.961, 15.257], [4.198, 1.043, 14.279], [9.166, 7.34, 18.592], [6.568, 7.297, 19.766], [7.357, 2.689, 18.954], [4.787, 5.18, 20.33], [5.494, 9.094, 13.984]]}, "run_times": ["melt and quench of 2 cells with the learned potential PET-MAD, 64 runs (169 atoms): 2,095 to 5,695 s each on 4 vCPUs (AMD EPYC, Intel Xeon).", "r²SCAN relaxation, 127 runs (169 atoms): 546 to 6,864 s each on 16 vCPUs (AMD EPYC, Intel Xeon).", "HSE06 single point, 4 runs (169 atoms): 672 to 1,962 s each on 16 vCPUs (AMD EPYC, Intel Xeon).", "r²SCAN relaxation, with no result as it passed its time limit: 21,604 s on 16 vCPUs (Intel Xeon)."]}